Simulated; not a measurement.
{"material": "Nb on c-BN(110)", "family": "contacts to nitride semiconductors", "design": {"semiconductor": "c-BN", "face": "(110)", "contact": "Nb"}, "name": "Nb on c-BN(110)", "semiconductor": "c-BN", "semiconductor_face": "(110)", "contact": "Nb", "contact_structure": "bcc", "contact_space_group": "Im-3m", "spin": "none, so any magnetic order is left out", "terminating_element": null, "segregated_element": null, "method": "Periodic cells of alternating semiconductor and contact, each with two interfaces and its own orientation of the contact, which takes the strain. The learned potential PET-MAD chose each cell's endings and arrangement. Our DFT code then relaxed all but the semiconductor's middle in r²SCAN (PAW, 480 eV). A barrier joins r²SCAN's Fermi level to the bulk's HSE06 band edges through the electrostatic potential in that middle, with spin–orbit coupling in the valence edge. It and the interface energy are means of the cell's two interfaces. The interface energy is against the bulk semiconductor and the strained contact, whose strain energy is the learned potential's, at the chemical potentials given, which are in the middle of any range that is left free, and against the pure element for any added atoms. That with no reservoir has each cell at the potentials that favour it least, of those that the two crystals allow. A relaxation has settled once its forces are under 0.12 eV/Å and the next step promises under 0.03 eV, or once they are under 0.35 eV/Å and two steps have gained under 0.03 eV.", "check_against_measurements": {"summary": "This method failed its comparison with measurements on such contacts. Against published electron barriers of 13 contacts on GaN and AlN, it was 1.16 eV off (root mean square), though studies of n-type and p-type layers differ by more than that among themselves. Within one study, the difference between two contacts was 1.00 eV off, which is worse than the 0.42 eV of predicting none. AlGaN₂, BN, most compounds and interface energies are unchecked. That comparison came before the search was made to favour stoichiometric faces, and a rerun of most of its cases was still worse than predicting none. The calculated gaps of GaN and AlN are 3.15 and 5.61 eV, against a measured 3.43 (Liu et al., MRS Proceedings) and 6.02 (Physical Review B 82, 075208, 2010). So these values are this method's, and aren't known to be a real contact's.", "properties": {}}, "notes": ["every interface is clean and at 0 K; the search lets the outer 3 to 4 Å of each crystal mix, which for a reactive metal can take up most or all of the contact, as that may be only 11 Å thick", "the search is short and can miss the lowest arrangement, and the barriers have no image lowering or band bending", "the k-mesh is shifted to leave out the zone's centre, so states at a band's very edge aren't sampled; a negative barrier means that the Fermi level lies in the band, and its size is rough", "VASP supplied the band edges' small steps from the k-mesh to the true extrema, and the spin–orbit shift", "in choosing the cells, any more or less N than a stoichiometric face has was priced at whichever end of the semiconductor's range of chemical potentials favours it least"], "electron_barrier_eV": 3.07, "hole_barrier_eV": 2.71, "hse06_band_gap_eV": 5.78, "interface_energy_J_per_m2": 2.8, "interface_energy_with_no_reservoir_J_per_m2": 2.8, "values_are": "means over the cells", "cells_without_a_result": 0, "barrier_standard_error_eV": 0.16, "barrier_standard_error_is": "from the 0.27 eV by which such a contact's cells usually scatter", "chemical_potentials_against_the_elements_eV": {"B": -1.32, "N": -1.32, "Nb": 0.0}, "cells": [{"contact_face": "(110)", "contact_strains_percent": [6.5, -6.4], "area_angstrom2": 46.2, "formula": "B80N80Nb36", "electron_barrier_eV": 3.18, "hole_barrier_eV": 2.6, "interface_energy_J_per_m2": 2.68, "k_mesh": [4, 4, 1], "largest_force_eV_per_angstrom": 0.279, "relaxation_settled": true, "thickest_mixed_layer_angstrom": 0.0, "contact_atoms": 36, "contact_atoms_over_3.6_angstrom_from_the_semiconductors": 24, "structure_from_the_learned_potential": {"lattice_angstrom": [[-5.11, 3.613, 0.0], [-2.555, -7.227, 0.0], [2.539, -0.915, 34.944]], "species": ["Nb", "Nb", "Nb", "Nb", "Nb", "Nb", "Nb", "Nb", "Nb", "Nb", "Nb", "Nb", "N", "N", "N", "B", "B", "B", "B", "B", "N", "N", "N", "B", "N", "B", "B", "N", "N", "B", "N", "B", "N", "N", "N", "B", "B", "B", "B", "B", "N", "N", "B", "B", "B", "N", "N", "N", "B", "B", "N", "N", "B", "B", "B", "B", "N", "B", "N", "N", "N", "N", "N", "N", "N", "N", "N", "B", "B", "B", "B", "B", "N", "N", "N", "N", "N", "B", "B", "B", "B", "B", "N", "N", "N", "N", "N", "B", "B", "B", "B", "B", "N", "N", "N", "N", "N", "B", "B", "B", "B", "B", "N", "N", "N", "N", "N", "B", "B", "B", "B", "B", "N", "N", "N", "N", "N", "B", "B", "B", "B", "B", "N", "B", "N", "B", "B", "N", "B", "N", "N", "B", "B", "N", "N", "B", "N", "N", "N", "B", "B", "B", "N", "N", "B", "B", "B", "B", "B", "N", "N", "N", "B", "B", "N", "N", "N", "B", "B", "B", "N", "N", "N", "N", "B", "B", "B", "B", "B", "N", "N", "N", "Nb", "Nb", "Nb", "Nb", "Nb", "Nb", "Nb", "Nb", "Nb", "Nb", "Nb", "Nb", "Nb", "Nb", "Nb", "Nb", "Nb", "Nb", "Nb", "Nb", "Nb", "Nb", "Nb", "Nb"], "cartesian_positions_angstrom": [[-3.78, -6.152, -13.994], [-3.792, -3.128, -13.972], [-1.213, -1.926, -13.945], [-3.821, -0.09, -13.924], [-6.324, -1.312, -13.917], [-6.359, -4.308, -13.912], [-5.053, -5.267, -11.6], [-2.534, -1.097, -11.573], [-5.088, -2.216, -11.507], [-2.535, -3.989, -11.51], [-2.569, -6.949, -11.499], [-5.094, 0.842, -11.385], [-5.106, 2.642, -9.612], [-5.096, -0.903, -9.595], [-5.103, -4.543, -9.548], [-6.398, -1.728, -9.521], [-3.804, -5.346, -9.525], [-3.805, 1.846, -9.512], [-1.294, -1.774, -9.5], [-3.817, -1.745, -9.49], [-2.551, -0.941, -9.485], [-2.546, -4.503, -9.478], [-6.391, -2.734, -8.314], [-7.666, -3.619, -8.302], [-3.82, -6.338, -8.317], [-5.102, -3.605, -8.308], [-5.101, 0.003, -8.299], [-3.832, -2.717, -8.285], [-3.822, 0.884, -8.296], [-2.541, 0.011, -8.29], [-1.266, -2.727, -8.279], [-2.548, -3.596, -8.263], [-5.101, 2.708, -7.025], [-5.116, -0.906, -7.029], [-5.104, -4.526, -7.025], [-3.826, 1.797, -7.006], [-6.387, -1.815, -7.004], [-1.268, -1.802, -7.001], [-3.832, -1.797, -6.999], [-3.822, -5.422, -7.01], [-2.546, -0.901, -7.009], [-2.552, -4.516, -7.001], [-7.658, -3.611, -5.733], [-5.107, 0.003, -5.737], [-5.103, -3.616, -5.739], [-1.274, -2.706, -5.745], [-6.38, -2.717, -5.744], [-3.825, 0.9, -5.742], [-2.549, 0.001, -5.735], [-2.55, -3.612, -5.725], [-3.83, -2.709, -5.745], [-3.829, -6.325, -5.75], [-1.268, -1.804, -4.462], [-3.832, 1.805, -4.464], [-6.38, -1.807, -4.464], [-3.829, -1.802, -4.462], [-5.108, -0.9, -4.467], [-3.83, -5.422, -4.464], [-5.111, -4.519, -4.469], [-5.104, 2.712, -4.464], [-2.548, -0.9, -4.47], [-2.551, -4.52, -4.463], [-3.832, -2.71, -3.194], [-3.832, 0.903, -3.194], [-1.278, -2.71, -3.194], [-3.832, -6.323, -3.194], [-6.387, -2.71, -3.194], [-2.555, 0.0, -3.194], [-5.11, -3.613, -3.194], [0.0, 0.0, -3.194], [-2.555, -3.613, -3.194], [-5.11, 0.0, -3.194], [-2.555, -0.903, -1.916], [-5.11, -4.517, -1.916], [-5.11, 2.71, -1.916], [-2.555, -4.517, -1.916], [-5.11, -0.903, -1.916], [-3.832, -5.42, -1.916], [-3.832, -1.807, -1.916], [-6.387, -1.807, -1.916], [-1.278, -1.807, -1.916], [-3.832, 1.807, -1.916], [-3.832, -6.323, -0.639], [-3.832, -2.71, -0.639], [-6.387, -2.71, -0.639], [-1.278, -2.71, -0.639], [-3.832, 0.903, -0.639], [-2.555, -3.613, -0.639], [-2.555, 0.0, -0.639], [-5.11, 0.0, -0.639], [-2.555, -7.227, -0.639], [-5.11, -3.613, -0.639], [-2.555, -4.517, 0.639], [-2.555, -0.903, 0.639], [-5.11, -0.903, 0.639], [-5.11, 2.71, 0.639], [-5.11, -4.517, 0.639], [-1.278, -1.807, 0.639], [-3.832, -5.42, 0.639], [-3.832, 1.807, 0.639], [-6.387, -1.807, 0.639], [-3.832, -1.807, 0.639], [-1.278, -2.71, 1.916], [-3.832, -6.323, 1.916], [-3.832, 0.903, 1.916], [-6.387, -2.71, 1.916], [-3.832, -2.71, 1.916], [-2.555, -7.227, 1.916], [-2.555, -3.613, 1.916], [-5.11, -3.613, 1.916], [-5.11, 0.0, 1.916], [-2.555, 0.0, 1.916], [-5.11, 2.71, 3.194], [-2.555, -4.517, 3.194], [-5.11, -4.517, 3.194], [-5.11, -0.903, 3.194], [-2.555, -0.903, 3.194], [-6.387, -1.807, 3.194], [-1.278, -1.807, 3.194], [-3.832, -1.807, 3.194], [-3.832, 1.807, 3.194], [-3.832, -5.42, 3.194], [-3.838, -2.707, 4.464], [-5.115, 0.004, 4.459], [-3.837, 0.905, 4.463], [-2.559, 0.002, 4.462], [-2.556, -7.226, 4.466], [-6.395, -2.703, 4.475], [-5.116, -3.61, 4.463], [-3.835, -6.324, 4.466], [-1.286, -2.707, 4.47], [-2.56, -3.611, 4.461], [-3.838, -1.804, 5.731], [-5.117, -0.9, 5.738], [-2.553, -0.907, 5.738], [-3.834, 1.807, 5.73], [-5.111, 2.707, 5.74], [-5.115, -4.514, 5.749], [-2.559, -4.512, 5.744], [-3.834, -5.414, 5.737], [-6.393, -1.8, 5.744], [-1.275, -1.805, 5.739], [-3.84, -2.718, 7.001], [-3.838, 0.899, 7.004], [-5.116, -3.614, 7.011], [-5.12, -0.003, 7.0], [-2.557, 0.0, 6.996], [-2.562, -7.225, 6.997], [-2.559, -3.619, 7.012], [-1.283, -2.716, 7.023], [-3.842, -6.327, 7.022], [-6.392, -2.712, 7.029], [-3.836, -1.79, 8.259], [-3.833, 1.817, 8.286], [-5.113, 2.697, 8.282], [-2.559, -0.916, 8.276], [-5.119, -0.911, 8.292], [-1.284, -1.806, 8.297], [-3.829, -5.421, 8.296], [-6.389, -1.801, 8.318], [-5.105, -4.539, 8.312], [-2.556, -4.53, 8.322], [-3.839, -2.686, 9.48], [-3.835, 0.871, 9.486], [-5.105, 0.068, 9.495], [-2.58, 0.033, 9.499], [-2.536, -7.186, 9.507], [-2.587, -3.533, 9.53], [-5.092, -3.544, 9.526], [-6.39, -2.736, 9.556], [-1.284, -2.713, 9.594], [-1.282, 0.842, 9.61], [-1.272, -0.953, 11.383], [-3.83, -2.173, 11.51], [-3.863, -5.135, 11.499], [-6.377, -0.399, 11.512], [-3.824, 0.717, 11.571], [-6.342, -3.455, 11.598], [-2.546, -6.116, 13.917], [-2.509, -3.121, 13.925], [-5.114, 1.715, 13.929], [-2.51, -0.124, 13.954], [-5.086, -1.324, 13.979], [-5.074, -4.348, 14.002], [-6.36, -3.429, 16.295], [-3.798, -2.226, 16.308], [-3.805, 0.784, 16.307], [-3.798, -5.239, 16.297], [-6.351, -0.415, 16.289], [-1.243, -1.021, 16.28], [-5.076, -4.34, 18.66], [-2.517, -3.13, 18.655], [-2.52, -0.123, 18.672], [-2.524, -6.143, 18.646], [-5.074, -1.325, 18.648], [-5.081, 1.684, 18.639]]}, "structure_relaxed_in_r2scan": {"lattice_angstrom": [[-5.11, 3.613, 0.0], [-2.555, -7.227, 0.0], [2.563, -0.943, 34.751]], "species": ["Nb", "Nb", "Nb", "Nb", "Nb", "Nb", "Nb", "Nb", "Nb", "Nb", "Nb", "Nb", "N", "N", "N", "B", "B", "B", "B", "B", "N", "N", "N", "B", "N", "B", "B", "N", "N", "B", "N", "B", "N", "N", "N", "B", "B", "B", "B", "B", "N", "N", "B", "B", "B", "N", "N", "N", "B", "B", "N", "N", "B", "B", "B", "B", "N", "B", "N", "N", "N", "N", "N", "N", "N", "N", "N", "B", "B", "B", "B", "B", "N", "N", "N", "N", "N", "B", "B", "B", "B", "B", "N", "N", "N", "N", "N", "B", "B", "B", "B", "B", "N", "N", "N", "N", "N", "B", "B", "B", "B", "B", "N", "N", "N", "N", "N", "B", "B", "B", "B", "B", "N", "N", "N", "N", "N", "B", "B", "B", "B", "B", "N", "B", "N", "B", "B", "N", "B", "N", "N", "B", "B", "N", "N", "B", "N", "N", "N", "B", "B", "B", "N", "N", "B", "B", "B", "B", "B", "N", "N", "N", "B", "B", "N", "N", "N", "B", "B", "B", "N", "N", "N", "N", "B", "B", "B", "B", "B", "N", "N", "N", "Nb", "Nb", "Nb", "Nb", "Nb", "Nb", "Nb", "Nb", "Nb", "Nb", "Nb", "Nb", "Nb", "Nb", "Nb", "Nb", "Nb", "Nb", "Nb", "Nb", "Nb", "Nb", "Nb", "Nb"], "cartesian_positions_angstrom": [[-3.812, -6.027, -13.946], [-3.819, -3.009, -13.956], [-1.232, -1.802, -13.903], [-3.83, 0.015, -13.921], [-6.36, -1.201, -13.898], [-6.377, -4.205, -13.919], [-5.04, -5.108, -11.637], [-2.52, -0.867, -11.562], [-5.106, -2.063, -11.591], [-2.595, -3.901, -11.486], [-2.582, -6.912, -11.502], [-5.125, 0.932, -11.409], [-5.115, 2.637, -9.623], [-5.107, -0.907, -9.621], [-5.106, -4.554, -9.552], [-6.415, -1.727, -9.539], [-3.801, -5.353, -9.533], [-3.816, 1.857, -9.499], [-1.31, -1.767, -9.49], [-3.811, -1.742, -9.511], [-2.556, -0.916, -9.48], [-2.55, -4.494, -9.462], [-6.393, -2.729, -8.328], [-7.664, -3.618, -8.307], [-3.815, -6.339, -8.315], [-5.106, -3.608, -8.324], [-5.111, 0.007, -8.316], [-3.836, -2.715, -8.302], [-3.829, 0.893, -8.298], [-2.544, 0.02, -8.296], [-1.277, -2.717, -8.281], [-2.554, -3.59, -8.268], [-5.108, 2.706, -7.024], [-5.109, -0.908, -7.032], [-5.103, -4.529, -7.027], [-3.829, 1.807, -7.016], [-6.384, -1.812, -7.026], [-1.28, -1.801, -7.006], [-3.832, -1.803, -7.019], [-3.821, -5.421, -7.02], [-2.555, -0.896, -7.011], [-2.548, -4.517, -7.0], [-7.659, -3.61, -5.746], [-5.111, -0.002, -5.746], [-5.102, -3.622, -5.752], [-1.278, -2.713, -5.74], [-6.38, -2.716, -5.752], [-3.833, 0.901, -5.744], [-2.554, -0.002, -5.743], [-2.554, -3.618, -5.734], [-3.829, -2.712, -5.743], [-3.83, -6.33, -5.748], [-1.274, -1.807, -4.467], [-3.829, 1.806, -4.47], [-6.385, -1.81, -4.472], [-3.827, -1.807, -4.467], [-5.107, -0.908, -4.47], [-3.826, -5.425, -4.471], [-5.103, -4.521, -4.469], [-5.106, 2.709, -4.472], [-2.551, -0.902, -4.467], [-2.551, -4.52, -4.465], [-3.832, -2.71, -3.194], [-3.832, 0.903, -3.194], [-1.278, -2.71, -3.194], [-3.832, -6.323, -3.194], [-6.387, -2.71, -3.194], [-2.555, 0.0, -3.194], [-5.11, -3.613, -3.194], [0.0, 0.0, -3.194], [-2.555, -3.613, -3.194], [-5.11, 0.0, -3.194], [-2.555, -0.903, -1.916], [-5.11, -4.517, -1.916], [-5.11, 2.71, -1.916], [-2.555, -4.517, -1.916], [-5.11, -0.903, -1.916], [-3.832, -5.42, -1.916], [-3.832, -1.807, -1.916], [-6.387, -1.807, -1.916], [-1.278, -1.807, -1.916], [-3.832, 1.807, -1.916], [-3.832, -6.323, -0.639], [-3.832, -2.71, -0.639], [-6.387, -2.71, -0.639], [-1.278, -2.71, -0.639], [-3.832, 0.903, -0.639], [-2.555, -3.613, -0.639], [-2.555, 0.0, -0.639], [-5.11, 0.0, -0.639], [-2.555, -7.227, -0.639], [-5.11, -3.613, -0.639], [-2.555, -4.517, 0.639], [-2.555, -0.903, 0.639], [-5.11, -0.903, 0.639], [-5.11, 2.71, 0.639], [-5.11, -4.517, 0.639], [-1.278, -1.807, 0.639], [-3.832, -5.42, 0.639], [-3.832, 1.807, 0.639], [-6.387, -1.807, 0.639], [-3.832, -1.807, 0.639], [-1.278, -2.71, 1.916], [-3.832, -6.323, 1.916], [-3.832, 0.903, 1.916], [-6.387, -2.71, 1.916], [-3.832, -2.71, 1.916], [-2.555, -7.227, 1.916], [-2.555, -3.613, 1.916], [-5.11, -3.613, 1.916], [-5.11, 0.0, 1.916], [-2.555, 0.0, 1.916], [-5.11, 2.71, 3.194], [-2.555, -4.517, 3.194], [-5.11, -4.517, 3.194], [-5.11, -0.903, 3.194], [-2.555, -0.903, 3.194], [-6.387, -1.807, 3.194], [-1.278, -1.807, 3.194], [-3.832, -1.807, 3.194], [-3.832, 1.807, 3.194], [-3.832, -5.42, 3.194], [-3.827, -2.71, 4.467], [-5.108, -0.001, 4.47], [-3.83, 0.904, 4.466], [-2.552, -0.002, 4.47], [-2.552, -7.226, 4.469], [-6.384, -2.71, 4.471], [-5.104, -3.613, 4.47], [-3.829, -6.322, 4.476], [-1.275, -2.71, 4.472], [-2.551, -3.615, 4.469], [-3.832, -1.808, 5.737], [-5.112, -0.907, 5.746], [-2.551, -0.906, 5.744], [-3.833, 1.801, 5.744], [-5.107, 2.71, 5.745], [-5.112, -4.52, 5.748], [-2.558, -4.52, 5.752], [-3.835, -5.42, 5.754], [-6.389, -1.812, 5.756], [-1.275, -1.808, 5.751], [-3.834, -2.708, 7.005], [-3.834, 0.905, 7.01], [-5.107, -3.615, 7.028], [-5.114, 0.0, 7.023], [-2.558, -0.001, 7.016], [-2.55, -7.23, 7.023], [-2.56, -3.617, 7.028], [-1.282, -2.718, 7.034], [-3.83, -6.33, 7.034], [-6.387, -2.716, 7.034], [-3.839, -1.789, 8.278], [-3.826, 1.818, 8.301], [-5.11, 2.695, 8.305], [-2.559, -0.92, 8.291], [-5.118, -0.909, 8.308], [-1.281, -1.807, 8.32], [-3.832, -5.427, 8.318], [-6.389, -1.805, 8.336], [-5.096, -4.54, 8.321], [-2.562, -4.534, 8.331], [-3.837, -2.694, 9.469], [-3.837, 0.881, 9.488], [-5.096, 0.063, 9.514], [-2.59, 0.028, 9.5], [-2.543, -7.183, 9.512], [-2.595, -3.542, 9.544], [-5.083, -3.556, 9.543], [-6.387, -2.75, 9.569], [-1.288, -2.726, 9.625], [-1.287, 0.822, 9.625], [-1.29, -0.915, 11.416], [-3.874, -2.14, 11.501], [-3.86, -5.152, 11.514], [-6.378, -0.308, 11.578], [-3.794, 0.89, 11.567], [-6.329, -3.355, 11.653], [-2.541, -6.05, 13.911], [-2.514, -3.045, 13.895], [-5.101, 1.792, 13.908], [-2.523, -0.045, 13.932], [-5.088, -1.243, 13.97], [-5.08, -4.262, 13.955], [-6.335, -3.353, 16.225], [-3.797, -2.176, 16.23], [-3.78, 0.845, 16.239], [-3.802, -5.192, 16.218], [-6.342, -0.342, 16.234], [-1.241, -0.972, 16.236], [-5.073, -4.283, 18.551], [-2.51, -3.058, 18.492], [-2.513, -0.068, 18.554], [-2.502, -6.064, 18.506], [-5.074, -1.265, 18.568], [-5.048, 1.752, 18.499]]}}, {"contact_face": "(110)", "contact_strains_percent": [-5.2, -5.2], "area_angstrom2": 27.7, "formula": "B48N48Nb24", "electron_barrier_eV": 3.11, "hole_barrier_eV": 2.67, "interface_energy_J_per_m2": 2.71, "k_mesh": [6, 4, 1], "largest_force_eV_per_angstrom": 0.319, "relaxation_settled": true, "thickest_mixed_layer_angstrom": 0.0, "contact_atoms": 24, "contact_atoms_over_3.6_angstrom_from_the_semiconductors": 16, "structure_from_the_learned_potential": {"lattice_angstrom": [[2.555, 3.613, 0.0], [-5.11, 3.613, 0.0], [-0.0, -0.914, 35.801]], "species": ["Nb", "Nb", "Nb", "Nb", "Nb", "Nb", "Nb", "Nb", "N", "N", "B", "B", "B", "N", "B", "N", "N", "B", "N", "B", "N", "B", "N", "B", "B", "N", "B", "N", "B", "N", "B", "N", "B", "B", "N", "B", "N", "N", "N", "N", "N", "B", "B", "B", "N", "N", "N", "B", "B", "B", "N", "N", "N", "B", "B", "B", "N", "N", "N", "B", "B", "B", "N", "N", "N", "B", "B", "B", "N", "N", "N", "B", "B", "B", "N", "N", "N", "B", "B", "B", "B", "N", "N", "N", "B", "B", "N", "B", "B", "B", "N", "N", "B", "N", "N", "B", "N", "B", "N", "B", "B", "B", "N", "N", "Nb", "Nb", "Nb", "Nb", "Nb", "Nb", "Nb", "Nb", "Nb", "Nb", "Nb", "Nb", "Nb", "Nb", "Nb", "Nb"], "cartesian_positions_angstrom": [[-1.246, 1.126, -14.13], [-1.27, 3.844, -14.109], [-3.828, 2.943, -14.08], [1.312, 2.033, -14.077], [-2.515, 2.032, -11.62], [0.014, 2.947, -11.554], [-0.012, 0.248, -11.531], [-2.543, 4.774, -11.476], [-2.554, 6.253, -9.606], [-2.557, 2.681, -9.55], [-1.262, 1.862, -9.521], [1.251, 1.838, -9.519], [-1.258, 5.45, -9.505], [0.004, 2.691, -9.474], [-0.003, -0.02, -8.309], [-1.269, 0.875, -8.314], [-3.837, 4.474, -8.306], [-2.549, 3.601, -8.297], [-1.278, 4.496, -8.291], [0.003, 3.621, -8.276], [-2.555, 6.31, -7.035], [-1.275, 1.801, -7.01], [-2.556, 2.697, -7.018], [1.276, 1.801, -7.015], [-1.276, 5.413, -7.01], [-0.0, 2.702, -7.009], [0.0, -0.014, -5.746], [-1.277, 0.891, -5.741], [-2.555, 3.603, -5.745], [-3.833, 4.506, -5.748], [-0.004, 3.603, -5.739], [-1.284, 4.51, -5.739], [-1.286, 1.804, -4.463], [1.274, 1.8, -4.465], [-2.559, 6.313, -4.47], [-1.282, 5.413, -4.462], [-0.006, 2.702, -4.466], [-2.566, 2.706, -4.471], [-1.278, 4.517, -3.194], [-3.832, 4.517, -3.194], [-1.278, 0.903, -3.194], [-2.555, 3.613, -3.194], [-5.11, 3.613, -3.194], [0.0, 3.613, -3.194], [-2.555, 2.71, -1.916], [-2.555, 6.323, -1.916], [0.0, 2.71, -1.916], [-1.278, 5.42, -1.916], [1.278, 1.807, -1.916], [-1.278, 1.807, -1.916], [-1.278, 4.517, -0.639], [-3.832, 4.517, -0.639], [-1.278, 0.903, -0.639], [-2.555, 3.613, -0.639], [0.0, 0.0, -0.639], [0.0, 3.613, -0.639], [-2.555, 2.71, 0.639], [-2.555, 6.323, 0.639], [0.0, 2.71, 0.639], [-1.278, 5.42, 0.639], [-3.832, 5.42, 0.639], [-1.278, 1.807, 0.639], [-1.278, 4.517, 1.916], [-3.832, 4.517, 1.916], [-1.278, 0.903, 1.916], [-2.555, 3.613, 1.916], [-5.11, 3.613, 1.916], [0.0, 3.613, 1.916], [-2.555, 2.71, 3.194], [-2.555, 6.323, 3.194], [0.0, 2.71, 3.194], [-1.278, 5.42, 3.194], [1.278, 1.807, 3.194], [-1.278, 1.807, 3.194], [-3.836, 4.511, 4.465], [-1.285, 0.897, 4.47], [-1.283, 4.507, 4.469], [-0.004, 0.001, 4.461], [-2.559, 3.609, 4.463], [-0.006, 3.608, 4.466], [1.275, 1.804, 5.733], [-0.007, 2.706, 5.743], [-2.558, 6.32, 5.739], [-2.562, 2.705, 5.744], [-1.283, 1.804, 5.74], [-1.282, 5.417, 5.736], [-3.835, 4.518, 6.999], [0.006, 0.002, 7.006], [-2.567, 3.613, 7.004], [-0.001, 3.616, 7.007], [-1.275, 0.898, 7.018], [-1.287, 4.509, 7.021], [1.272, 1.825, 8.265], [-0.005, 2.706, 8.291], [-2.573, 2.685, 8.296], [-1.282, 1.815, 8.294], [-2.558, 6.306, 8.306], [-1.289, 5.412, 8.298], [-3.836, 4.513, 9.468], [0.015, 3.66, 9.502], [-2.586, 3.657, 9.511], [0.015, 0.057, 9.521], [-1.276, 0.886, 9.543], [-1.281, 4.463, 9.6], [-1.27, 2.972, 11.465], [-1.296, 5.673, 11.525], [-3.826, 4.757, 11.548], [1.313, 3.84, 11.613], [-2.527, 3.838, 14.072], [-0.001, 4.748, 14.072], [0.002, 2.036, 14.102], [-2.529, 6.544, 14.126], [1.292, 3.834, 16.628], [-1.262, 2.931, 16.622], [-1.259, 5.64, 16.624], [-3.815, 4.737, 16.639], [0.016, 4.735, 19.161], [-2.536, 3.831, 19.168], [-2.535, 6.54, 19.175], [0.018, 2.025, 19.16]]}, "structure_relaxed_in_r2scan": {"lattice_angstrom": [[2.555, 3.613, 0.0], [-5.11, 3.613, 0.0], [0.016, -0.911, 35.797]], "species": ["Nb", "Nb", "Nb", "Nb", "Nb", "Nb", "Nb", "Nb", "N", "N", "B", "B", "B", "N", "B", "N", "N", "B", "N", "B", "N", "B", "N", "B", "B", "N", "B", "N", "B", "N", "B", "N", "B", "B", "N", "B", "N", "N", "N", "N", "N", "B", "B", "B", "N", "N", "N", "B", "B", "B", "N", "N", "N", "B", "B", "B", "N", "N", "N", "B", "B", "B", "N", "N", "N", "B", "B", "B", "N", "N", "N", "B", "B", "B", "N", "N", "N", "B", "B", "B", "B", "N", "N", "N", "B", "B", "N", "B", "B", "B", "N", "N", "B", "N", "N", "B", "N", "B", "N", "B", "B", "B", "N", "N", "Nb", "Nb", "Nb", "Nb", "Nb", "Nb", "Nb", "Nb", "Nb", "Nb", "Nb", "Nb", "Nb", "Nb", "Nb", "Nb"], "cartesian_positions_angstrom": [[-1.269, 1.142, -14.104], [-1.292, 3.86, -14.095], [-3.839, 2.952, -14.07], [1.304, 2.045, -14.049], [-2.509, 2.073, -11.649], [0.007, 2.97, -11.541], [-0.055, 0.222, -11.541], [-2.57, 4.765, -11.47], [-2.569, 6.262, -9.608], [-2.545, 2.711, -9.55], [-1.262, 1.868, -9.512], [1.224, 1.856, -9.504], [-1.256, 5.49, -9.499], [-0.015, 2.71, -9.465], [-0.011, -0.002, -8.309], [-1.284, 0.892, -8.298], [-3.85, 4.496, -8.298], [-2.559, 3.636, -8.307], [-1.282, 4.529, -8.285], [-0.012, 3.639, -8.285], [-2.566, 6.316, -7.026], [-1.286, 1.816, -7.013], [-2.561, 2.712, -7.024], [1.26, 1.804, -7.011], [-1.28, 5.428, -7.008], [-0.011, 2.714, -7.003], [-0.002, 0.004, -5.746], [-1.277, 0.908, -5.742], [-2.551, 3.616, -5.746], [-3.832, 4.512, -5.743], [-0.002, 3.614, -5.733], [-1.278, 4.522, -5.741], [-1.278, 1.811, -4.463], [1.273, 1.815, -4.469], [-2.553, 6.327, -4.472], [-1.277, 5.423, -4.468], [-0.007, 2.713, -4.458], [-2.555, 2.71, -4.47], [-1.278, 4.517, -3.194], [-3.832, 4.517, -3.194], [-1.278, 0.903, -3.194], [-2.555, 3.613, -3.194], [-5.11, 3.613, -3.194], [0.0, 3.613, -3.194], [-2.555, 2.71, -1.916], [-2.555, 6.323, -1.916], [0.0, 2.71, -1.916], [-1.278, 5.42, -1.916], [1.278, 1.807, -1.916], [-1.278, 1.807, -1.916], [-1.278, 4.517, -0.639], [-3.832, 4.517, -0.639], [-1.278, 0.903, -0.639], [-2.555, 3.613, -0.639], [0.0, 0.0, -0.639], [0.0, 3.613, -0.639], [-2.555, 2.71, 0.639], [-2.555, 6.323, 0.639], [0.0, 2.71, 0.639], [-1.278, 5.42, 0.639], [-3.832, 5.42, 0.639], [-1.278, 1.807, 0.639], [-1.278, 4.517, 1.916], [-3.832, 4.517, 1.916], [-1.278, 0.903, 1.916], [-2.555, 3.613, 1.916], [-5.11, 3.613, 1.916], [0.0, 3.613, 1.916], [-2.555, 2.71, 3.194], [-2.555, 6.323, 3.194], [0.0, 2.71, 3.194], [-1.278, 5.42, 3.194], [1.278, 1.807, 3.194], [-1.278, 1.807, 3.194], [-3.838, 4.519, 4.461], [-1.278, 0.903, 4.469], [-1.281, 4.519, 4.472], [-0.0, -0.002, 4.473], [-2.56, 3.615, 4.473], [-0.004, 3.615, 4.471], [1.275, 1.804, 5.738], [-0.001, 2.71, 5.745], [-2.557, 6.318, 5.748], [-2.557, 2.701, 5.748], [-1.276, 1.805, 5.749], [-1.282, 5.417, 5.752], [-3.833, 4.513, 7.004], [-0.0, 0.002, 7.018], [-2.558, 3.607, 7.015], [0.006, 3.618, 7.017], [-1.274, 0.906, 7.03], [-1.278, 4.505, 7.032], [1.276, 1.828, 8.285], [0.003, 2.712, 8.292], [-2.566, 2.683, 8.301], [-1.274, 1.825, 8.314], [-2.554, 6.309, 8.309], [-1.283, 5.415, 8.304], [-3.835, 4.514, 9.465], [0.027, 3.688, 9.499], [-2.597, 3.656, 9.508], [0.022, 0.067, 9.518], [-1.263, 0.914, 9.566], [-1.288, 4.46, 9.605], [-1.285, 2.936, 11.463], [-1.32, 5.63, 11.541], [-3.814, 4.755, 11.546], [1.33, 3.859, 11.658], [-2.521, 3.84, 14.057], [0.001, 4.747, 14.072], [-0.006, 2.041, 14.09], [-2.538, 6.55, 14.106], [1.292, 3.84, 16.631], [-1.258, 2.946, 16.618], [-1.264, 5.649, 16.612], [-3.828, 4.733, 16.627], [0.024, 4.752, 19.183], [-2.541, 3.837, 19.172], [-2.536, 6.546, 19.169], [0.026, 2.041, 19.182]]}}, {"contact_face": "(110)", "contact_strains_percent": [5.3, -2.5], "area_angstrom2": 55.4, "formula": "B96N96Nb42", "electron_barrier_eV": 2.91, "hole_barrier_eV": 2.87, "interface_energy_J_per_m2": 3.01, "k_mesh": [4, 4, 1], "largest_force_eV_per_angstrom": 0.245, "relaxation_settled": true, "thickest_mixed_layer_angstrom": 0.0, "contact_atoms": 42, "contact_atoms_over_3.6_angstrom_from_the_semiconductors": 28, "structure_from_the_learned_potential": {"lattice_angstrom": [[0.0, 7.227, 0.0], [-7.665, -3.613, 0.0], [0.01, -0.001, 34.717]], "species": ["Nb", "Nb", "Nb", "Nb", "Nb", "Nb", "Nb", "Nb", "Nb", "Nb", "Nb", "Nb", "Nb", "Nb", "N", "N", "N", "B", "N", "N", "B", "B", "B", "N", "B", "B", "N", "B", "N", "B", "N", "B", "B", "B", "N", "N", "N", "B", "N", "B", "N", "N", "N", "B", "B", "N", "B", "B", "N", "B", "B", "B", "N", "N", "B", "N", "B", "N", "N", "B", "N", "B", "B", "B", "B", "N", "N", "N", "B", "N", "B", "B", "N", "N", "N", "N", "N", "N", "N", "N", "B", "B", "B", "B", "B", "B", "N", "N", "N", "N", "N", "N", "B", "B", "B", "B", "B", "B", "N", "N", "N", "N", "N", "N", "B", "B", "B", "B", "B", "B", "N", "N", "N", "N", "N", "N", "B", "B", "B", "B", "B", "B", "N", "N", "N", "N", "N", "N", "B", "B", "B", "B", "B", "B", "N", "N", "N", "N", "N", "N", "B", "B", "B", "B", "B", "B", "B", "B", "N", "N", "B", "B", "N", "B", "N", "N", "B", "N", "N", "N", "B", "N", "N", "N", "B", "N", "B", "B", "B", "B", "B", "N", "B", "B", "B", "B", "B", "N", "N", "N", "N", "N", "N", "B", "N", "N", "B", "B", "N", "B", "B", "N", "B", "N", "B", "B", "N", "B", "B", "B", "N", "B", "N", "N", "N", "N", "Nb", "Nb", "Nb", "Nb", "Nb", "Nb", "Nb", "Nb", "Nb", "Nb", "Nb", "Nb", "Nb", "Nb", "Nb", "Nb", "Nb", "Nb", "Nb", "Nb", "Nb", "Nb", "Nb", "Nb", "Nb", "Nb", "Nb", "Nb"], "cartesian_positions_angstrom": [[-3.876, 2.505, -13.958], [-0.532, 1.994, -13.885], [-2.772, -0.075, -13.903], [-7.157, 3.023, -13.88], [-4.923, -2.136, -13.838], [-6.046, 0.445, -13.819], [-1.648, 4.587, -13.799], [-2.365, 2.179, -11.639], [-6.808, -1.832, -11.57], [-5.437, 2.721, -11.551], [-3.052, 4.801, -11.551], [-4.42, 0.094, -11.491], [-1.151, -0.237, -11.456], [-7.636, 0.813, -11.432], [-2.561, -0.959, -9.605], [-0.033, 6.248, -9.575], [-7.636, -0.911, -9.581], [-3.851, 1.88, -9.566], [-5.109, -0.931, -9.544], [-2.559, 2.697, -9.555], [-1.254, 1.859, -9.555], [-1.3, 5.423, -9.494], [-6.383, 1.853, -9.488], [-5.134, 2.707, -9.48], [-3.857, -1.734, -9.437], [-6.376, -1.71, -9.363], [-3.829, 0.884, -8.327], [-2.558, 0.006, -8.322], [-1.279, 0.883, -8.333], [-2.563, 3.602, -8.304], [-1.287, 4.473, -8.295], [-0.014, -0.005, -8.294], [-7.657, -0.005, -8.291], [-5.114, 0.022, -8.277], [-6.395, 0.892, -8.287], [-3.842, 4.504, -8.282], [-6.394, -2.736, -8.265], [-5.114, 3.611, -8.265], [-2.556, -0.904, -7.033], [-3.829, 1.8, -7.011], [0.003, 2.701, -7.018], [-2.551, 2.693, -7.027], [-0.005, 6.315, -7.02], [-1.282, 5.411, -7.008], [-1.271, 1.797, -7.017], [-5.11, -0.907, -7.01], [-3.828, -1.804, -6.989], [-6.388, 1.803, -6.987], [-5.109, 2.7, -6.998], [-6.39, -1.812, -6.974], [-2.552, 0.002, -5.739], [-0.002, 3.616, -5.735], [-3.83, 0.898, -5.752], [-1.281, 4.514, -5.747], [-2.553, 3.608, -5.739], [-1.279, 0.904, -5.751], [-5.11, 0.005, -5.725], [-6.391, 0.9, -5.739], [-3.826, 4.516, -5.742], [0.001, 0.006, -5.732], [-6.383, -2.715, -5.734], [-5.103, 3.613, -5.726], [-1.281, 5.423, -4.463], [-1.276, 1.809, -4.46], [-3.831, 1.806, -4.464], [-2.554, -0.897, -4.47], [-2.555, 2.71, -4.471], [-0.001, 2.714, -4.47], [-6.39, 1.81, -4.46], [-5.109, -0.907, -4.465], [-3.825, -1.805, -4.459], [-6.389, -1.806, -4.458], [-0.005, 6.326, -4.47], [-5.109, 2.71, -4.465], [-1.278, 4.517, -3.194], [-1.278, 0.903, -3.194], [-6.387, 0.903, -3.194], [-6.387, -2.71, -3.194], [-3.832, 0.903, -3.194], [-3.832, 4.517, -3.194], [0.0, 0.0, -3.194], [0.0, 3.613, -3.194], [-5.11, 3.613, -3.194], [-5.11, 0.0, -3.194], [-2.555, 3.613, -3.194], [-2.555, 0.0, -3.194], [0.0, 6.323, -1.916], [0.0, 2.71, -1.916], [-5.11, 2.71, -1.916], [-5.11, -0.903, -1.916], [-2.555, 2.71, -1.916], [-2.555, -0.903, -1.916], [-6.387, -1.807, -1.916], [-6.387, 1.807, -1.916], [-3.832, -1.807, -1.916], [-3.832, 1.807, -1.916], [-1.278, 5.42, -1.916], [-1.278, 1.807, -1.916], [-6.387, -2.71, -0.639], [-6.387, 0.903, -0.639], [-3.832, 4.517, -0.639], [-3.832, 0.903, -0.639], [-1.278, 4.517, -0.639], [-1.278, 0.903, -0.639], [-5.11, 0.0, -0.639], [-5.11, 3.613, -0.639], [-2.555, 0.0, -0.639], [-2.555, 3.613, -0.639], [0.0, 0.0, -0.639], [0.0, 3.613, -0.639], [-5.11, -0.903, 0.639], [-5.11, 2.71, 0.639], [-2.555, -0.903, 0.639], [-2.555, 2.71, 0.639], [-7.665, 2.71, 0.639], [-7.665, -0.903, 0.639], [-3.832, 1.807, 0.639], [-3.832, 5.42, 0.639], [-1.278, 1.807, 0.639], [-1.278, 5.42, 0.639], [-6.387, -1.807, 0.639], [-6.387, 1.807, 0.639], [-3.832, 0.903, 1.916], [-3.832, 4.517, 1.916], [-1.278, 0.903, 1.916], [-1.278, 4.517, 1.916], [-6.387, -2.71, 1.916], [-6.387, 0.903, 1.916], [-2.555, 3.613, 1.916], [-2.555, 0.0, 1.916], [0.0, 3.613, 1.916], [0.0, 7.227, 1.916], [-5.11, 0.0, 1.916], [-5.11, 3.613, 1.916], [-2.555, 2.71, 3.194], [-2.555, -0.903, 3.194], [0.0, 2.71, 3.194], [0.0, 6.323, 3.194], [-5.11, -0.903, 3.194], [-5.11, 2.71, 3.194], [-1.278, 5.42, 3.194], [-1.278, 1.807, 3.194], [-6.387, 1.807, 3.194], [-6.387, -1.807, 3.194], [-3.832, 1.807, 3.194], [-3.832, 5.42, 3.194], [-2.554, -0.0, 4.452], [-7.662, -3.609, 4.457], [-1.271, 4.518, 4.465], [-3.828, 0.908, 4.471], [-5.108, 0.006, 4.465], [-5.108, 3.611, 4.465], [-6.388, 0.906, 4.469], [-2.553, 3.616, 4.464], [-3.834, 4.518, 4.467], [-1.28, 0.903, 4.464], [-7.659, -0.002, 4.464], [-6.383, -2.709, 4.469], [-2.564, -0.9, 5.731], [-7.662, 2.708, 5.735], [-1.28, 5.426, 5.726], [-5.114, 2.706, 5.75], [-2.562, 2.706, 5.745], [-5.11, -0.908, 5.75], [-1.277, 1.811, 5.728], [-7.663, -0.909, 5.749], [-6.388, 1.805, 5.732], [-3.838, 1.806, 5.74], [-3.834, -1.808, 5.734], [-6.387, -1.807, 5.741], [-2.566, -0.0, 6.976], [-1.276, 4.511, 6.998], [-7.663, -3.618, 6.993], [-2.552, 3.61, 6.999], [-7.665, -0.005, 7.006], [-5.116, 3.604, 7.01], [-5.111, -0.007, 7.013], [-1.28, 0.895, 7.011], [-3.839, 0.892, 7.019], [-3.837, 4.503, 7.02], [-6.389, 0.89, 7.016], [-6.391, -2.714, 7.033], [-2.567, -0.924, 8.263], [-1.286, 5.426, 8.264], [-7.667, 2.69, 8.286], [-2.559, 2.687, 8.287], [-3.844, -1.817, 8.295], [-1.281, 1.818, 8.28], [-5.118, 2.675, 8.298], [-6.385, 1.791, 8.299], [-3.829, 1.798, 8.294], [-5.111, -0.928, 8.322], [-6.396, -1.799, 8.321], [-7.669, -0.92, 8.323], [-2.547, 0.097, 9.365], [-0.024, 0.063, 9.441], [-1.299, 4.519, 9.478], [-2.551, 3.664, 9.481], [-5.137, 3.622, 9.5], [-5.084, 0.045, 9.553], [-6.386, 0.89, 9.553], [-7.681, 0.076, 9.566], [-1.273, 0.87, 9.547], [-3.868, 4.443, 9.583], [-3.808, 0.896, 9.586], [-6.4, -2.762, 9.605], [-3.798, 2.632, 11.425], [-4.981, -2.033, 11.455], [-0.583, 1.903, 11.489], [-1.6, 4.542, 11.548], [-6.881, 2.997, 11.549], [-2.975, -0.018, 11.566], [-6.197, 0.375, 11.637], [-5.476, 2.783, 13.802], [-2.21, 2.256, 13.825], [-1.084, -0.324, 13.844], [-3.32, 4.836, 13.884], [-6.6, -1.878, 13.91], [-4.361, 0.194, 13.89], [-7.706, 0.7, 13.962], [-0.557, 1.988, 16.195], [-1.659, 4.578, 16.206], [-3.835, 2.514, 16.177], [-6.02, 0.446, 16.219], [-2.73, -0.07, 16.186], [-4.932, -2.137, 16.193], [-7.125, 3.03, 16.183], [-2.185, 2.252, 18.501], [-3.293, 4.835, 18.538], [-5.49, 2.768, 18.515], [-7.664, 0.704, 18.543], [-4.385, 0.18, 18.528], [-6.56, -1.879, 18.537], [-1.098, -0.334, 18.53]]}, "structure_relaxed_in_r2scan": {"lattice_angstrom": [[0.0, 7.227, 0.0], [-7.665, -3.613, 0.0], [0.042, 0.0, 34.51]], "species": ["Nb", "Nb", "Nb", "Nb", "Nb", "Nb", "Nb", "Nb", "Nb", "Nb", "Nb", "Nb", "Nb", "Nb", "N", "N", "N", "B", "N", "N", "B", "B", "B", "N", "B", "B", "N", "B", "N", "B", "N", "B", "B", "B", "N", "N", "N", "B", "N", "B", "N", "N", "N", "B", "B", "N", "B", "B", "N", "B", "B", "B", "N", "N", "B", "N", "B", "N", "N", "B", "N", "B", "B", "B", "B", "N", "N", "N", "B", "N", "B", "B", "N", "N", "N", "N", "N", "N", "N", "N", "B", "B", "B", "B", "B", "B", "N", "N", "N", "N", "N", "N", "B", "B", "B", "B", "B", "B", "N", "N", "N", "N", "N", "N", "B", "B", "B", "B", "B", "B", "N", "N", "N", "N", "N", "N", "B", "B", "B", "B", "B", "B", "N", "N", "N", "N", "N", "N", "B", "B", "B", "B", "B", "B", "N", "N", "N", "N", "N", "N", "B", "B", "B", "B", "B", "B", "B", "B", "N", "N", "B", "B", "N", "B", "N", "N", "B", "N", "N", "N", "B", "N", "N", "N", "B", "N", "B", "B", "B", "B", "B", "N", "B", "B", "B", "B", "B", "N", "N", "N", "N", "N", "N", "B", "N", "N", "B", "B", "N", "B", "B", "N", "B", "N", "B", "B", "N", "B", "B", "B", "N", "B", "N", "N", "N", "N", "Nb", "Nb", "Nb", "Nb", "Nb", "Nb", "Nb", "Nb", "Nb", "Nb", "Nb", "Nb", "Nb", "Nb", "Nb", "Nb", "Nb", "Nb", "Nb", "Nb", "Nb", "Nb", "Nb", "Nb", "Nb", "Nb", "Nb", "Nb"], "cartesian_positions_angstrom": [[-4.003, 2.516, -13.894], [-0.648, 1.989, -13.818], [-2.896, -0.052, -13.866], [-7.278, 3.029, -13.837], [-5.05, -2.132, -13.818], [-6.181, 0.454, -13.767], [-1.809, 4.586, -13.761], [-2.483, 2.183, -11.634], [-6.979, -1.885, -11.599], [-5.584, 2.819, -11.546], [-3.156, 4.824, -11.515], [-4.583, 0.171, -11.508], [-1.285, -0.259, -11.476], [-7.71, 0.779, -11.4], [-2.556, -0.968, -9.591], [-0.039, 6.242, -9.595], [-7.644, -0.888, -9.593], [-3.858, 1.885, -9.572], [-5.094, -0.892, -9.536], [-2.564, 2.724, -9.559], [-1.259, 1.866, -9.589], [-1.311, 5.437, -9.48], [-6.388, 1.842, -9.49], [-5.14, 2.711, -9.485], [-3.866, -1.721, -9.436], [-6.353, -1.696, -9.432], [-3.83, 0.901, -8.321], [-2.567, 0.016, -8.335], [-1.282, 0.892, -8.345], [-2.563, 3.613, -8.312], [-1.287, 4.492, -8.293], [-0.015, 0.007, -8.32], [-7.662, 0.004, -8.307], [-5.105, 0.023, -8.294], [-6.391, 0.895, -8.284], [-3.844, 4.512, -8.281], [-6.401, -2.713, -8.298], [-5.123, 3.628, -8.287], [-2.561, -0.904, -7.035], [-3.832, 1.809, -7.027], [-0.007, 2.704, -7.025], [-2.557, 2.703, -7.026], [-0.007, 6.321, -7.033], [-1.286, 5.42, -7.016], [-1.284, 1.801, -7.033], [-5.116, -0.903, -7.011], [-3.839, -1.804, -7.002], [-6.39, 1.811, -7.008], [-5.115, 2.708, -7.007], [-6.397, -1.804, -7.003], [-2.558, -0.001, -5.753], [-0.006, 3.614, -5.746], [-3.833, 0.903, -5.748], [-1.284, 4.515, -5.747], [-2.558, 3.607, -5.745], [-1.281, 0.9, -5.753], [-5.112, 0.002, -5.742], [-6.393, 0.902, -5.741], [-3.834, 4.512, -5.738], [-0.007, -0.002, -5.749], [-6.392, -2.717, -5.742], [-5.111, 3.606, -5.738], [-1.279, 5.418, -4.47], [-1.28, 1.804, -4.473], [-3.835, 1.805, -4.47], [-2.554, -0.904, -4.47], [-2.557, 2.706, -4.468], [-0.004, 2.708, -4.471], [-6.391, 1.805, -4.468], [-5.109, -0.904, -4.466], [-3.83, -1.808, -4.468], [-6.389, -1.807, -4.469], [-0.002, 6.321, -4.47], [-5.113, 2.706, -4.462], [-1.278, 4.517, -3.194], [-1.278, 0.903, -3.194], [-6.387, 0.903, -3.194], [-6.387, -2.71, -3.194], [-3.832, 0.903, -3.194], [-3.832, 4.517, -3.194], [0.0, 0.0, -3.194], [0.0, 3.613, -3.194], [-5.11, 3.613, -3.194], [-5.11, 0.0, -3.194], [-2.555, 3.613, -3.194], [-2.555, 0.0, -3.194], [0.0, 6.323, -1.916], [0.0, 2.71, -1.916], [-5.11, 2.71, -1.916], [-5.11, -0.903, -1.916], [-2.555, 2.71, -1.916], [-2.555, -0.903, -1.916], [-6.387, -1.807, -1.916], [-6.387, 1.807, -1.916], [-3.832, -1.807, -1.916], [-3.832, 1.807, -1.916], [-1.278, 5.42, -1.916], [-1.278, 1.807, -1.916], [-6.387, -2.71, -0.639], [-6.387, 0.903, -0.639], [-3.832, 4.517, -0.639], [-3.832, 0.903, -0.639], [-1.278, 4.517, -0.639], [-1.278, 0.903, -0.639], [-5.11, 0.0, -0.639], [-5.11, 3.613, -0.639], [-2.555, 0.0, -0.639], [-2.555, 3.613, -0.639], [0.0, 0.0, -0.639], [0.0, 3.613, -0.639], [-5.11, -0.903, 0.639], [-5.11, 2.71, 0.639], [-2.555, -0.903, 0.639], [-2.555, 2.71, 0.639], [-7.665, 2.71, 0.639], [-7.665, -0.903, 0.639], [-3.832, 1.807, 0.639], [-3.832, 5.42, 0.639], [-1.278, 1.807, 0.639], [-1.278, 5.42, 0.639], [-6.387, -1.807, 0.639], [-6.387, 1.807, 0.639], [-3.832, 0.903, 1.916], [-3.832, 4.517, 1.916], [-1.278, 0.903, 1.916], [-1.278, 4.517, 1.916], [-6.387, -2.71, 1.916], [-6.387, 0.903, 1.916], [-2.555, 3.613, 1.916], [-2.555, 0.0, 1.916], [0.0, 3.613, 1.916], [0.0, 7.227, 1.916], [-5.11, 0.0, 1.916], [-5.11, 3.613, 1.916], [-2.555, 2.71, 3.194], [-2.555, -0.903, 3.194], [0.0, 2.71, 3.194], [0.0, 6.323, 3.194], [-5.11, -0.903, 3.194], [-5.11, 2.71, 3.194], [-1.278, 5.42, 3.194], [-1.278, 1.807, 3.194], [-6.387, 1.807, 3.194], [-6.387, -1.807, 3.194], [-3.832, 1.807, 3.194], [-3.832, 5.42, 3.194], [-2.557, 0.002, 4.466], [-7.666, -3.612, 4.466], [-1.278, 4.516, 4.465], [-3.835, 0.904, 4.472], [-5.112, 0.001, 4.471], [-5.112, 3.614, 4.469], [-6.388, 0.903, 4.47], [-2.557, 3.614, 4.468], [-3.835, 4.518, 4.474], [-1.279, 0.905, 4.467], [-7.665, 0.001, 4.469], [-6.388, -2.709, 4.473], [-2.559, -0.902, 5.742], [-7.663, 2.713, 5.74], [-1.276, 5.421, 5.737], [-5.114, 2.713, 5.748], [-2.56, 2.712, 5.743], [-5.114, -0.901, 5.756], [-1.278, 1.811, 5.742], [-7.666, -0.9, 5.748], [-6.389, 1.805, 5.747], [-3.837, 1.81, 5.747], [-3.838, -1.801, 5.749], [-6.391, -1.803, 5.754], [-2.563, 0.008, 7.004], [-1.284, 4.521, 7.006], [-7.666, -3.606, 7.006], [-2.557, 3.621, 7.011], [-7.665, 0.007, 7.028], [-5.115, 3.616, 7.02], [-5.116, 0.001, 7.036], [-1.28, 0.907, 7.01], [-3.838, 0.902, 7.026], [-3.838, 4.52, 7.032], [-6.39, 0.902, 7.027], [-6.388, -2.705, 7.035], [-2.568, -0.902, 8.298], [-1.289, 5.441, 8.288], [-7.672, 2.708, 8.283], [-2.556, 2.698, 8.284], [-3.846, -1.797, 8.322], [-1.27, 1.83, 8.295], [-5.117, 2.685, 8.294], [-6.393, 1.807, 8.315], [-3.828, 1.81, 8.311], [-5.113, -0.911, 8.347], [-6.396, -1.79, 8.338], [-7.66, -0.906, 8.322], [-2.519, 0.114, 9.43], [-0.032, 0.087, 9.44], [-1.304, 4.523, 9.486], [-2.555, 3.655, 9.489], [-5.145, 3.632, 9.481], [-5.086, 0.065, 9.589], [-6.391, 0.923, 9.564], [-7.685, 0.084, 9.572], [-1.26, 0.916, 9.54], [-3.874, 4.439, 9.597], [-3.805, 0.922, 9.597], [-6.388, -2.771, 9.596], [-3.866, 2.588, 11.401], [-5.102, -2.058, 11.477], [-0.734, 1.978, 11.511], [-1.736, 4.621, 11.548], [-6.973, 3.019, 11.516], [-3.126, -0.075, 11.599], [-6.301, 0.38, 11.636], [-5.617, 2.782, 13.76], [-2.324, 2.262, 13.766], [-1.194, -0.325, 13.819], [-3.423, 4.838, 13.835], [-6.704, -1.856, 13.866], [-4.456, 0.186, 13.816], [-7.812, 0.712, 13.896], [-0.651, 1.981, 16.116], [-1.733, 4.562, 16.115], [-3.912, 2.491, 16.076], [-6.126, 0.455, 16.114], [-2.824, -0.08, 16.106], [-5.026, -2.142, 16.107], [-7.212, 3.028, 16.101], [-2.284, 2.261, 18.393], [-3.374, 4.834, 18.406], [-5.558, 2.754, 18.394], [-7.736, 0.684, 18.432], [-4.475, 0.173, 18.391], [-6.651, -1.887, 18.4], [-1.187, -0.336, 18.4]]}}], "run_times": ["structure search with the learned potential PET-MAD, 4 runs (120 to 235 atoms): 699 to 1,647 s each on 16 vCPUs (AMD EPYC, Intel Xeon).", "r²SCAN relaxation in our DFT code, 3 runs (120 to 234 atoms): 108 to 299 s each on 16 vCPUs (AMD EPYC, Intel Xeon).", "r²SCAN single point in our DFT code (196 atoms): 624 s on 16 vCPUs (Intel Xeon).", "r²SCAN single point in our DFT code, 2 runs (120 to 234 atoms): 50 to 159 s each on 16 vCPUs (AMD EPYC)."]}